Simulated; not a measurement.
{"formula": "NiSc2NpO8", "space_group": "C2/m", "property": "electric field gradients and quadrupole couplings", "method": {"name": "r²SCAN+U (U = 2.4 eV on Ni and 1 eV on Np)", "program": "our DFT code", "known_error": "In our tests on 74 crystals, none a known magnet or with a U, 83 quadrupole couplings lay typically 10% from the measured ones, but small ones can be far off, and in four salts with nearly degenerate d orbitals Fe's Mössbauer splittings were mostly 1.6 to 3 times too large."}, "notes": ["The gradients are for atoms at rest. Vzz is the tensor's principal value of largest size. A coupling is the size of eQVzz/h, for the isotope's tabulated quadrupole moment Q (Stone, IAEA, INDC(NDS)-0833, 2021). A site's number counts its element's sites in the structure's order.", "Spin–orbit coupling is left out, which can move the gradients at and beside Np. In our tests it moved some heavy elements' by next to nothing, and Bi's in Bi₂Se₃ by over half.", "The gradient at Ni is less sure than the known error says. In our repeats of gradients over 0.3 × 10²¹ V/m² that passed our other checks, our DFT code's and VASP's sizes differed by over a quarter at 17 of 48 sites of Ni and 12 of 44 of Ir, against 4% of all others.", "The gradients are those of the magnetic state, whose order, uneven filling of the orbitals or slight distortion can give a site a gradient or an asymmetry that the structure's symmetry forbids. Where it makes a site's atoms differ, the largest is given. An NQR line leaves out the hyperfine field of that order, which would split it.", "The remaining notes are on the crystal's structure and ground state.", "In our tests on oxides, the gap in r²SCAN with a U missed measured ones by 0.5 eV on average, and was about as often too wide as too narrow.", "r²SCAN+U can choose the wrong magnetic order, or give one to a crystal that really has none."], "caution": "Some of these results are doubtful; see the notes after them.", "structure": {"cell": {"a": 6.943, "b": 6.531, "c": 6.406, "beta": 94.85}, "sites": [["Ni", "2a", 0, 0, 0], ["Sc", "4i", 0.4751, 0, 0.2286], ["Np", "2c", 0, 0, 0.5], ["O", "4g", 0, 0.2909, 0], ["O", "4h", 0, 0.3036, 0.5], ["O", "4i", 0.1776, 0, 0.2373], ["O", "4i", 0.1984, 0, 0.7219]], "relaxed_in": "r²SCAN+U (U = 2.4 eV on Ni and 1 eV on Np)", "starting_structure": "a calculated one from the Alexandria database"}, "values": {"sites": {"Ni": {"Vzz_1e21_V_per_m2": 6.66, "asymmetry": 0.15, "isotope": "61Ni", "quadrupole_coupling_size_MHz": 26.1, "highest_NQR_line_MHz": 13.1}, "Sc": {"Vzz_1e21_V_per_m2": -2.84, "asymmetry": 0.94, "Vzz_axis": "at 43° to its shortest bond (to O)", "isotope": "45Sc", "quadrupole_coupling_size_MHz": 15.1, "highest_NQR_line_MHz": 2.93}, "Np": {"Vzz_1e21_V_per_m2": null}, "O1": {"Vzz_1e21_V_per_m2": 9.31, "asymmetry": 0.1, "isotope": "17O", "quadrupole_coupling_size_MHz": 5.76, "highest_NQR_line_MHz": 1.72}, "O2": {"Vzz_1e21_V_per_m2": 3.99, "asymmetry": 0.37, "isotope": "17O", "quadrupole_coupling_size_MHz": 2.47, "highest_NQR_line_MHz": 0.722}, "O3": {"Vzz_1e21_V_per_m2": 7.62, "asymmetry": 0.89, "isotope": "17O", "quadrupole_coupling_size_MHz": 4.72, "highest_NQR_line_MHz": 1.27}, "O4": {"Vzz_1e21_V_per_m2": -4.64, "asymmetry": 0.9, "isotope": "17O", "quadrupole_coupling_size_MHz": 2.87, "highest_NQR_line_MHz": 0.772}}}, "ground_state": {"method": "r²SCAN+U", "program": "our DFT code", "energy_above_hull_meV_per_atom": 144, "magnetic_order": "ferromagnetic", "kind_of_order_is_decided_in_this_method": false}, "notes_on_the_results": {"notes": ["In 10²¹ V/m², Vzz comes out as +76.8 (asymmetry 0.23) at Np. That isn't given as a value, since the f shell may be partly filled, and this calculation can't be relied on for which of its orbitals are filled.", "Where the asymmetry is near 1, Vzz's sign and axis say little.", "The remaining notes are on the crystal's structure and ground state.", "The magnetic order is undecided, since the lowest states are too close to rank with confidence.", "The gap depends on the order: in r²SCAN+U and on the same k-points, another state, with opposed spins and no net moment, has a gap that is 0.14 eV wider.", "The electrons with a U may settle in several states, and this is the lowest that a search found in this cell."]}, "run_times": {"this_property": ["Our DFT code, r²SCAN+U single point with electric field gradients (12 atoms, 256 k-points, spin-polarised): 1.8 min on 16 vCPUs (Intel Xeon)."]}}